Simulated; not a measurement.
{"formula": "Zr2Se2S", "space_group": "C2/m", "property": "orbital make-up of the electronic states", "method": {"name": "r²SCAN, with Löwdin's projections of the states", "program": "our DFT code", "known_error": "In our tests on 61 crystals, our DFT code and VASP agreed within 0.05 eV on a centre and 1 point on a share nine times in ten, but another choice of orbitals often changes a share by 10 to 60% of itself, and typically moves a centre by 0.1 eV, or by 0.3 for an early metal's d and 0.7 for a metal's p."}, "notes": ["Our DFT code projects the states on free atoms' orbitals, made orthogonal by Löwdin's method, and our own script averages over energy, so counts and shares are approximate.", "A shell's centre is the mean energy of the middle 80% of its filled states, over all its element's atoms, and its marks are the means around their 10% and 90% points. Its count includes its share of the bonds, so a formally empty shell has one too.", "Energies are from the Fermi level, and states are counted down to −17 eV. A shell may have gaps between its marks, so its centre is a mean and needn't be a level. Weight in a distant band can pull a mark far out, and the centre too.", "Densities of states are of both spins, and are converged to about 5%, except beside narrow peaks and in dips. Those at the Fermi level are averaged over about 0.1 eV, so beside a steep edge they take in its tail.", "The rest of the states lies in shells that aren't named, such as most elements' outer s, or in no orbital, as between the atoms. Most metals' empty p shells aren't projected on, so their neighbours' counts and shares take in part of that weight.", "These states are calculated without spin–orbit coupling, which would split Se 4p."], "values": {"filled_shells": {"Zr 4d": {"electrons_per_atom": 2.9, "centre_eV": null, "lower_mark_eV": null, "upper_mark_eV": -0.3}, "Se 4p": {"electrons_per_atom": 4.5, "centre_eV": -4.15, "lower_mark_eV": -5.8, "upper_mark_eV": -2.6}, "S 3p": {"electrons_per_atom": 4.6, "centre_eV": -4.57, "lower_mark_eV": -6.0, "upper_mark_eV": -3.0}}, "states_at_the_fermi_level_per_eV_per_atom": 0.5, "mean_states_per_eV_per_atom_in_ranges_from_the_fermi_level": {"−1.5 to 0 eV": 0.27, "−0.3 to 0 eV": 0.52, "0 to 0.3 eV": 0.45, "0 to 1.5 eV": 0.57}, "shares_at_the_fermi_level_percent": {"Zr 4d": 82, "Se 4p": 10, "S 3p": 4, "the rest": 4}, "states_at_the_fermi_level_per_eV_per_atom_of_its_element": {"Zr 4d": 1.02, "Se 4p": 0.13, "S 3p": 0.091}}, "structure": {"cell": {"a": 6.399, "b": 11.223, "c": 6.474, "beta": 106.84}, "sites": [["Zr", "2a", 0, 0, 0], ["Zr", "2d", 0, 0.5, 0.5], ["Zr", "4g", 0, 0.3311, 0], ["Se", "8j", 0.2399, 0.1698, 0.2706], ["S", "4i", 0.2629, 0, 0.7654]], "relaxed_in": "r²SCAN", "starting_structure": "a calculated one, made by putting other elements into a structure from the Materials Project or the Crystallography Open Database and relaxing it with the learned potential PET-OMat"}, "ground_state": {"method": "r²SCAN", "program": "our DFT code", "energy_above_hull_meV_per_atom": 20, "magnetic_order": "none"}, "notes_on_the_results": {"notes": ["Part of Zr 4d lies far down, among the s bands, which pull its lower mark down to −9.5 eV, and can pull its centre too, which comes out at −3.59 eV, so neither is given as a value.", "Within 1.5 eV of the Fermi level the density of states, per eV and atom and averaged over about 0.1 eV, is highest (0.93) at the upper end of that range. Within 1.5 eV of the Fermi level it is lowest (0.024) at the lower end of that range."]}, "run_times": {"this_property": ["Our DFT code, r²SCAN single point with density of states (10 atoms, 294 k-points, 1,584-point k-mesh for the density of states): 39 s on 16 vCPUs (AMD EPYC)."]}}